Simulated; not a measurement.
{"fragment": "Al(CH3CH(CH2)CH3)(hfac)", "formula": "AlC9H10O2F6", "abbreviations": {"CH3CH(CH2)CH3": "isobutyl, C4H9", "hfac": "hexafluoroacetylacetonate, C5HO2F6"}, "face": "η₂-CuAl(001)", "about": "Part of a network of reactions for the thermal atomic layer deposition of CuAl on itself. The slab was cut from the crystal at rev-vdW-DF2's lattice (a = 12.064, b = 4.085, c = 6.914 Å), and is 11.3 Å thick, with its lowest 70% of atoms held and Al and Cu outermost. That cell is monoclinic, with β = 124.9°. In rev-vdW-DF2 it had the lowest surface energy of 43 endings of 6 low-index faces that aren't polar, each in its smallest cell, at chemical potentials midway between those of the film's equilibria with its two neighbouring solids. In rev-vdW-DF2's tests of this slab with Cl, CO and an adatom, a finer k-mesh than the energies' moved an energy of adsorption by up to 0.02 eV (1.6%), a wider cell (where the site was the same) by 0.01 eV (1.1%), and more held layers by 0.05 eV (3.6%), where the percentages are of those energies' mean size. The film is taken to be this form of the crystal, though it may grow in another, or be amorphous.", "method": "Plane-wave PAW DFT. rev-vdW-DF2 made the structures and vibrations, from starts that learned potentials proposed, and r²SCAN+rVV10, optB88-vdW and RPBE are single points on those structures. optB88-vdW is close kin to rev-vdW-DF2, so their agreement shows little, and RPBE has no dispersion, so it binds large fragments too weakly. A star marks what is adsorbed. Each fragment is alone in its cell on a clean face, where a film that grows is crowded and rough. Energies are electronic, with no zero-point energy unless they say so. The slab is Al72Cu66, with its lowest 96 atoms held, in a cell of 1.48 nm² by 30 Å, with a dipole correction. Its k-mesh is 2×2 shifted for structures and 3×3 shifted for energies, which are extrapolated from a Gaussian smearing of 0.2 eV. Each energy had a search for lower electronic states. rev-vdW-DF2's also tested for a magnet, and the other methods have spin only where it found one. Free molecules and solids were relaxed in rev-vdW-DF2 too, in cells and meshes of their own, and each method has one cutoff for them and the slab. Atoms count as bonded within 1.22 times the sum of their covalent radii plus 0.1 Å, and hollows of different stacking aren't told apart. Wavenumbers are with the slab held still, so by the reduced mass the stretch of a bond to one of its atoms is too low, by up to about half where that atom is much the lighter.", "search": "The learned potential PET-MAD relaxed 112 starts, which were made by docking it at random sites. It then tried 96 changes to the lowest. Another learned potential relaxed 144 more starts. DFT relaxed 4 of the proposed structures.", "known_errors": ["Against 9 binding energies of H, O and small molecules on Ru, Rh and Ir, derived from measurements, the mean absolute error was 0.33 eV (29% of the mean size) in rev-vdW-DF2, 0.49 (43%) in r²SCAN+rVV10, 0.33 (29%) in optB88-vdW and 0.29 (25%) in RPBE. In rev-vdW-DF2, all of them were too strong. RPBE's error is mostly that of NH₃ and two alkanes, which it binds too weakly or not at all. In rev-vdW-DF2, 7 differences between them of over 0.2 eV (0.61 on average) were 25% off, and 100% had the right sign. So rev-vdW-DF2 missed our pass mark (0.2 eV and 25%, with differences under 50% off and 85% right in sign). Trends between faces are barely tested. No measured case had a halogen, a precursor or a large ligand, or was on Mo or a compound.", "In all 26 whole reactions that were checked against tabulated enthalpies (of metal halides, carbonyls and RuO₄), all four methods put the way from the gaseous precursor to the film too far uphill, by a mean 1.6 to 1.9 eV a molecule (47% to 57% of the mean size). Their spread doesn't show this error, and how it's shared among the steps is unknown.", "A random 75 early fragments were searched again, about three times as hard and from another seed. In rev-vdW-DF2 that found a state over 0.1 eV lower (3% of a mean formation energy) in 6 of them, by at most 0.8 eV. The larger ones among them had had about 50 to 65 starts on PET-MAD, where later ones have 112."], "first_starts_that_became_something_else_on_PET-MAD": {"Al(CF2C(O)CHC(CF3)O)(CH3CH(CH2)CH3)* + F*": 20, "Al(CF2C(O)CHC(CF2)O)(CH3CH(CH2)CH3)* + 2 F*": 4, "Al(CF2C(O)CHC(CF2)O)(CH3CH(CH2)CH3)F* + F*": 4, "Al(cyclo[C(CF3)(O)C(CF3)(O)CH])(CH3CH(CH2)CH3)*": 3, "others": 11}, "formation_energy_eV": {"reaction": "Al(solid) + 9 CH4(g) + 2 H2O(g) + 6 HF(g) → Al(CH3CH(CH2)CH3)(hfac)* + 18 H2(g)", "rev-vdW-DF2": 7.53, "r²SCAN+rVV10": 8.33, "optB88-vdW": 6.76, "RPBE": 11.92, "range": "5.16 eV, 60% of their mean size (1.57 eV without RPBE)", "signs": "agree"}, "in_rev-vdW-DF2": {"bonded": "Al to 2 Al and 1 Cu; O to 1 Al (×2); C to 1 Al", "bonds_to_the_slab_Å": {"Al1–Cu(s)": [2.39], "Al1–Al(s)": [2.9, 2.92], "O15–Al(s)": [1.94], "C16–Al(s)": [2.17], "O20–Al(s)": [1.91]}, "own_bonds_Å": {"Al1–C2": 1.97, "C2–C5": 1.54, "C5–C7": 1.53, "C5–C11": 1.53, "Al1–O15": 1.88, "O15–C16": 1.46, "C16–C17": 1.48, "C17–C19": 1.34, "Al1–O20": 1.91, "C19–O20": 1.38, "C19–C21": 1.5, "C21–F22": 1.35, "C21–F23": 1.38, "C21–F24": 1.36, "C16–C25": 1.52, "C25–F26": 1.36, "C25–F27": 1.37, "C25–F28": 1.36}, "bader_charge_e": -1.25, "bader_charges_e": {"Al1": 2.18, "C2": -0.67, "C5": 0.09, "C7": 0.02, "C11": 0.01, "O15": -1.4, "C16": 0.0, "C17": -0.03, "C19": 0.48, "O20": -1.44, "C21": 1.71, "F22": -0.63, "F23": -0.65, "F24": -0.62, "C25": 1.69, "F26": -0.64, "F27": -0.66, "F28": -0.62}, "work_function_eV": {"clean": 4.1, "with_it": 4.32}, "d_band_centre_of_the_bonded_atoms_when_clean_eV": -3.42, "largest_move_of_a_slab_atom_Å": 0.43, "poses_and_their_eV_above_it_on_the_structures_mesh": [["Al to 2 Al and 1 Cu; O to 1 Al (×2); C to 1 Al", 0.0], ["Al to 2 Al and 1 Cu; O to 1 Al (×2); C to 1 Al", 0.03]], "structure_Å": "Al1 0.00 0.00 2.14; C2 0.70 0.41 3.94; H3 0.36 1.42 4.20; H4 0.16 -0.28 4.62; C5 2.22 0.28 4.17; H6 2.41 0.44 5.25; C7 2.73 -1.12 3.82; H8 2.59 -1.33 2.74; H9 2.18 -1.90 4.37; H10 3.80 -1.23 4.04; C11 3.00 1.35 3.40; H12 4.08 1.29 3.62; H13 2.65 2.36 3.65; H14 2.87 1.21 2.31; O15 -1.76 0.62 1.88; C16 -2.92 -0.25 2.11; C17 -2.64 -1.51 2.83; H18 -3.46 -1.90 3.43; C19 -1.53 -2.25 2.73; O20 -0.44 -1.85 1.99; C21 -1.33 -3.56 3.43; F22 -2.41 -3.92 4.16; F23 -1.11 -4.58 2.52; F24 -0.25 -3.55 4.24; C25 -3.88 0.59 2.94; F26 -5.09 -0.03 3.07; F27 -4.11 1.82 2.40; F28 -3.42 0.82 4.20; Cu(s) 0.69 0.30 -0.12; Al(s) -0.07 -2.12 0.14; Al(s) -1.49 1.60 0.23; Al(s) -3.61 -1.02 0.21"}, "run_times": ["a search for a fragment's poses with the learned potential PET-MAD (166 atoms): 1,725 s on 16 vCPUs (AMD EPYC).", "relaxations with a learned potential, and not DFT (166 atoms): 34 s on one shared H100.", "rev-vdW-DF2 relaxation of a slab, 5 runs (138 to 166 atoms): 83 to 601 s each on 16 vCPUs (AMD EPYC, Intel Xeon).", "rev-vdW-DF2 single point on a slab, with a search for lower electronic states, 2 runs (138 atoms): 58 to 892 s each on 16 vCPUs (AMD EPYC, Intel Xeon).", "r²SCAN+rVV10 single point on a slab, with a search for lower electronic states, 2 runs (138 to 166 atoms): 311 to 737 s each on 16 vCPUs (AMD EPYC, Intel Xeon).", "optB88-vdW single point on a slab, with a search for lower electronic states, 2 runs (138 to 166 atoms): 225 to 238 s each on 16 vCPUs (Intel Xeon).", "RPBE single point on a slab, with a search for lower electronic states, 2 runs (138 to 166 atoms): 157 to 166 s each on 16 vCPUs (Intel Xeon).", "a run of the DFT code that needed more memory (166 atoms): 1,055 s on 16 vCPUs (AMD EPYC).", "rev-vdW-DF2 single point on a slab, with a search for lower electronic states (166 atoms): 311 s on 32 vCPUs (AMD EPYC).", "rev-vdW-DF2 force constants of an adsorbate by finite differences in the DFT code, 5 runs (166 atoms): 961 to 2,324 s each on 16 vCPUs (AMD EPYC, Intel Xeon)."]}